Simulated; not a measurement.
{"formula": "CaMg4Pd5", "space_group": "P4/mmm", "property": "relaxed structure and formation energy", "method": {"name": "r²SCAN", "program": "dft", "known_error": "On alloys and other crystals with few anions or none in our tests, it missed measured formation enthalpies by 0.05 eV per atom and volumes by 1.5% on average. Its competing phases and elements may have used any of our builds. Put on one zero, their energies agreed within 0.13 meV per atom in nine of ten, but about one magnetic run in fifty ended in another state."}, "notes": ["A learned potential took the relaxation's first steps, and DFT finished it. No distortion of lower symmetry was looked for, except any that an order of spins or orbitals brings, so the crystal may be unstable against one.", "The hull is built from a list of measured and predicted phases of these elements, in the same method. Most of those were relaxed by a learned potential and then loosely by DFT, which in a few left the potential's cell as it was.", "In our tests the cohesive energies of 22 transition metals missed by 0.4 eV per atom on average, and a compound carries its elements' errors in proportion.", "The states at the Fermi level are averaged over about 0.1 eV.", "A label such as Mg1 counts that element's sites, in the structure's order.", "The formation energy is relative to fcc Ca, hcp Mg and fcc Pd (ferromagnetic in r²SCAN, unlike the real metal; the moments lower that metal by about 10 meV per Pd atom).", "Our list of phases has no other structure of this formula, so none was compared."], "values": {"formation_energy_eV_per_atom": -0.682, "energy_above_hull_meV_per_atom": 26, "cohesive_energy_eV_per_atom": 3.62, "band_gap_eV": 0.0, "states_at_fermi_level_per_eV_per_atom": 0.38, "unenhanced_sommerfeld_coefficient_mJ_per_K2_per_mol_of_atoms": 0.9, "density_g_per_cm3": 6.63, "volume_Å3_per_atom": 16.77, "magnetic_order": "none", "dimensions_of_bonding": 3, "is_polar": false, "nearest_neighbours_Å": {"Mg–Pd": 2.72, "Ca–Pd": 3.04}, "neighbours": {"Ca": "8 Pd at 3.04 Å and 4 Ca at 3.17 Å", "Mg1": "8 Pd (4 at 2.72 and 4 at 2.76 Å) and 5 Mg at 3.17 Å", "Mg2": "8 Pd (4 at 2.73 and 4 at 2.74 Å) and 6 Mg (1 at 3.15 and 5 at 3.17 Å)", "Pd1": "8 Mg at 2.74 Å and 6 Pd (2 at 3.13 and 4 at 3.17 Å)", "Pd2": "4 Mg at 2.72 Å, 4 Ca at 3.04 Å and 5 Pd (1 at 3.15 and 4 at 3.17 Å)", "Pd3": "8 Mg (4 at 2.73 and 4 at 2.76 Å) and 6 Pd (1 at 3.13, 1 at 3.15 and 4 at 3.17 Å)"}, "shortest_distances_of_other_pairs_Å": {"Ca–Mg": 3.59}, "lowest_mixture_of_other_formulas": [{"formula": "MgPd", "space_group": "Pm-3m", "share_of_atoms": 0.7, "formation_energy_eV_per_atom": -0.717, "structure_is_from": "the Materials Project"}, {"formula": "Ca2MgPd3", "space_group": "R-3m", "share_of_atoms": 0.3, "formation_energy_eV_per_atom": -0.687, "structure_is_from": "Alexandria"}], "energy_above_that_mixture_meV_per_atom": 26}, "structure": {"cell": {"a": 3.172, "c": 16.667}, "sites": [["Ca", "1a", 0, 0, 0], ["Mg", "2g", 0, 0, 0.2151], ["Mg", "2g", 0, 0, 0.4054], ["Pd", "1d", 0.5, 0.5, 0.5], ["Pd", "2h", 0.5, 0.5, 0.1231], ["Pd", "2h", 0.5, 0.5, 0.312]], "relaxed_in": "r²SCAN", "before_relaxation": {"source": "a calculated one from the Alexandria database", "space_group": "P4/mmm", "cell": {"a": 3.244, "c": 16.398}, "sites": [["Ca", "1a", 0, 0, 0], ["Mg", "2g", 0, 0, 0.2149], ["Mg", "2g", 0, 0, 0.4054], ["Pd", "1d", 0.5, 0.5, 0.5], ["Pd", "2h", 0.5, 0.5, 0.1225], ["Pd", "2h", 0.5, 0.5, 0.3111]]}}, "notes_on_the_results": {"notes": ["The relaxed crystal is itself among the listed phases, one from Alexandria.", "No lower state came from starting with parallel spins."]}, "run_times": {"relaxation_and_ground_state": ["The learned potential PET-MAD, first guess at the structure, which DFT may not use (10 atoms): 11 s on 4 vCPUs (AMD EPYC).", "r²SCAN single point, 5 runs (10 atoms): from 10 s (50 k-points, spin-polarised) to 21 s (256 k-points, spin-polarised, light settings) on 4 vCPUs (AMD EPYC), summing to 80 s.", "r²SCAN relaxation (10 atoms, 256 k-points, 6 steps): 11 s on 16 vCPUs (AMD EPYC).", "r²SCAN single point with band energies (10 atoms, 288 k-points, bands at 162 k-points): 10 s on 16 vCPUs (AMD EPYC).", "Together these used 12 vCPU-minutes."]}}